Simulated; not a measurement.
{"formula": "C8H10BrN3O2", "space_group": "Cc", "property": "orbital make-up of the electronic states", "method": {"name": "r²SCAN+rVV10, with Löwdin's projections of the states", "program": "our DFT code", "known_error": "In our tests on 61 crystals, our DFT code and VASP agreed within 0.05 eV on a centre and 1 point on a share nine times in ten, but another choice of orbitals often changes a share by 10 to 60% of itself, and typically moves a centre by 0.1 eV, or by 0.3 for an early metal's d and 0.7 for a metal's p."}, "notes": ["Our DFT code projects the states on free atoms' orbitals, made orthogonal by Löwdin's method, and our own script averages over energy, so counts and shares are approximate.", "A shell's centre is the mean energy of the middle 80% of its filled states, over all its element's atoms, and its marks are the means around their 10% and 90% points. Its count includes its share of the bonds, so a formally empty shell has one too.", "What a shell has below the lowest energy that is counted, as in the 2s bands of N, O and F, is left out, so its count can be short.", "Energies are from the valence-band top, and states are counted down to −12 eV. A shell may have gaps between its marks, so its centre is a mean and needn't be a level. Weight in a distant band can pull a mark far out, and the centre too.", "The shares of the highest filled and the lowest empty state are means over any states that are degenerate with them. Those within 0.3 eV can differ, since a flatter band nearby can outweigh that state.", "The rest of the states lies in shells that aren't named, such as most elements' outer s, or in no orbital, as between the atoms.", "These states are calculated without spin–orbit coupling, which would split Br 4p.", "The remaining notes are on the crystal's structure and ground state.", "In a crystal of molecules, the gap in r²SCAN+rVV10 was typically 35 to 45% narrower than by G₀W₀ in our tests."], "values": {"filled_shells": {"C 2p": {"electrons_per_atom": 2.5, "centre_eV": -5.59, "lower_mark_eV": -9.4, "upper_mark_eV": -2.0}, "H 1s": {"electrons_per_atom": 0.6, "centre_eV": -6.66, "lower_mark_eV": -9.8, "upper_mark_eV": -3.9}, "O 2p": {"electrons_per_atom": 4.7, "centre_eV": -3.01, "lower_mark_eV": -6.8, "upper_mark_eV": -0.9}, "N 2p": {"electrons_per_atom": 3.7, "centre_eV": -5.76, "lower_mark_eV": -9.8, "upper_mark_eV": -1.2}, "Br 4p": {"electrons_per_atom": 5.7, "centre_eV": -0.29, "lower_mark_eV": -0.8, "upper_mark_eV": -0.1}}, "shares_within_0.3_eV_of_the_valence_band_top_percent": {"Br 4p": 84, "O 2p": 6, "C 2p": 5, "N 2p": 3, "H 1s": 1, "the rest": 1}, "shares_within_0.3_eV_of_the_conduction_band_bottom_percent": {"C 2p": 66, "N 2p": 23, "O 2p": 5, "H 1s": 1, "Br 4p": 1, "the rest": 3}, "shares_of_the_highest_filled_state_percent": {"Br 4p": 71, "C 2p": 18, "O 2p": 8, "N 2p": 1, "the rest": 1}, "shares_of_the_lowest_empty_state_percent": {"C 2p": 66, "N 2p": 22, "O 2p": 5, "Br 4p": 2, "H 1s": 1, "the rest": 3}}, "structure": {"cell": {"a": 5.008, "b": 28.739, "c": 6.796, "beta": 110.17}, "sites": [["C", "4a", 0, 0.0145, 0], ["C", "4a", 0.0194, 0.1913, 0.9955], ["C", "4a", 0.1848, 0.1726, 0.8871], ["C", "4a", 0.2417, 0.1255, 0.9016], ["C", "4a", 0.2404, 0.05, 0.0601], ["C", "4a", 0.4114, 0.3382, 0.612], ["C", "4a", 0.4473, 0.2579, 0.4902], ["C", "4a", 0.4807, 0.3847, 0.626], ["H", "4a", 0.109, 0.3065, 0.9818], ["H", "4a", 0.2659, 0.1937, 0.7878], ["H", "4a", 0.3037, 0.0375, 0.5864], ["H", "4a", 0.2812, 0.325, 0.6974], ["H", "4a", 0.3384, 0.2607, 0.9778], ["H", "4a", 0.3696, 0.1093, 0.8203], ["H", "4a", 0.3622, 0.0469, 0.228], ["H", "4a", 0.3875, 0.0429, 0.9775], ["H", "4a", 0.4127, 0.4087, 0.7213], ["H", "4a", 0.449, 0.4445, 0.021], ["O", "4a", 0.2164, 0.2458, 0.5021], ["O", "4a", 0.2476, 0.4746, 0.4296], ["N", "4a", 0.0936, 0.0294, 0.5351], ["N", "4a", 0.144, 0.2716, 0.9751], ["N", "4a", 0.1446, 0.0981, 0.0224], ["Br", "4a", 0.1025, 0.3878, 0.0173]], "relaxed_in": "r²SCAN+rVV10", "starting_structure": "a measured one from the Crystallography Open Database"}, "ground_state": {"method": "r²SCAN+rVV10", "program": "our DFT code", "energy_above_hull_meV_per_atom": 182, "magnetic_order": "none"}, "run_times": {"this_property": ["Our DFT code, r²SCAN+rVV10 single point with density of states (48 atoms, 144 k-points, 1,296-point k-mesh for the density of states): 5.7 min on 16 vCPUs (AMD EPYC)."]}}